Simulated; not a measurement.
{"formula": "CuAlSe2", "space_group": "I-42d", "property": "point defect", "of": {"defect": "interstitial Se"}, "method": {"name": "DD-RSH-CAM supercell at one k-point, with the atoms held where r²SCAN left them after a search in PBEsol, and corrected for its size", "program": "VASP 6.6.1, with our DFT code for the band gap and the permittivities, and pydefect 0.10.1 for the correction", "known_error": "This sort of defect wasn't checked systematically, but donors' levels deeper than 0.1 eV were 0.4 eV from measured ones on average, and anion vacancies' 0.2 eV."}, "notes": ["Charges from +4 to −2 were calculated, in a supercell of 48 atoms whose images lie 10.4 Å apart. There, at one k-point, VASP relaxed 25 defect structures with PBEsol, and then, with r²SCAN, the best at each charge that the defect held. A relaxation stops, often at its first step in the second functional, once it is predicted to gain under 4 meV more in the first or 8 meV in the second, and that gain is counted. One that runs out of steps may have up to 50 meV left. The size correction (after Kumagai and Oba) uses a static permittivity of 8.8 to 9.0 by axis.", "Each charge's spin was chosen in PBEsol, at a k-point that splits degenerate levels, so a higher one may be the true one. Only a few of its possible places were calculated, so a lower one may have been missed. Only the nearest neighbours are listed, so longer bonds may be left out.", "The remaining notes are on the crystal's structure and ground state.", "r²SCAN puts Cu's and Ag's filled d levels too high, so such a compound's gap is typically 0.6 to 1.1 eV too narrow, and can close."], "structure": {"cell": {"a": 5.595, "c": 11.046}, "sites": [["Cu", "4a", 0, 0, 0], ["Al", "4b", 0, 0, 0.5], ["Se", "8d", 0.2526, 0.25, 0.125]], "relaxed_in": "r²SCAN", "starting_structure": "a measured one from the Crystallography Open Database"}, "values": {"host_band_gap_eV": 3.04, "stable_charges": [1, 0, -2], "transition_levels": [{"charges": "+1/0", "above_valence_band_eV": 0.21, "below_conduction_band_eV": 2.83}, {"charges": "0/-2", "above_valence_band_eV": 2.5, "below_conduction_band_eV": 0.54}]}, "ground_state": {"method": "r²SCAN", "program": "our DFT code", "energy_above_hull_meV_per_atom": 0, "magnetic_order": "none"}, "notes_on_the_results": {"notes": ["VASP then ran DD-RSH-CAM on six of the defect's structures and on the perfect cell, with the atoms held. Those are the states that were stable in r²SCAN or might become so, and the hybrid hasn't tested any other charge. The valence-band top is the perfect cell's highest level, moved by r²SCAN's step from its k-point to the true top, and the gap of 3.0 eV is DD-RSH-CAM's by our DFT code. DD-RSH-CAM's share of exact exchange falls from 100% at short range to 14% at long range, which is the inverse of the crystal's electronic permittivity, and is half way between at 0.4 Å. In our tests DD-RSH-CAM gives Cu₂O its measured gap, but makes those of CuCl, CuBr and CuI 0.5 to 0.8 eV too wide.", "As the Fermi level rises through the gap, the defect's charge goes from +1 to 0, then −2. (+1/0) lies 0.21 eV above the valence-band top and 2.83 eV below the conduction-band bottom. (0/−2) lies 2.50 eV above the valence-band top and 0.54 eV below the conduction-band bottom. It takes more than one electron at once (negative U), and there the charge −1 lies 0.24 eV higher.", "Counting from the valence-band top, the study from r²SCAN's energies, in HSE06's gap of 2.3 eV, has (+2/0) at 0.04 eV; (0/−2) at 2.04 eV. That puts (+2/0) 2.24 eV and (0/−2) 0.24 eV below HSE06's conduction-band bottom.", "At a charge of −2, it has 1 Cu at 2.35 Å and 3 Al at 2.35 to 2.83 Å, and 2 Se atoms have moved 0.7 to 1.0 Å away from it. At a charge of 0, it has 1 Cu at 2.36 Å, 1 Se at 2.39 Å and 2 Al at 2.50 to 2.55 Å, and one Se atom has moved 1.2 Å away from it. At a charge of +1, with one unpaired electron and 64% of the atoms' spin on two Se and two Cu, it has 1 Cu at 2.36 Å, 1 Se at 2.37 Å and 2 Al at 2.52 to 2.59 Å, and one Se atom has moved 1.2 Å away from it."]}, "run_times": {"this_property": ["Our DFT code, r²SCAN DFPT permittivity and Born charges with their ground state (8 atoms, 5×5×5 k-mesh, 6×6×6 k-mesh for the field's response in a reduced basis): 66 s on 16 vCPUs (AMD EPYC).", "Our DFT code, RPA@r²SCAN dielectric matrix at one q-point with its ground state (8 atoms, 4 k-points, 721 empty bands, 150 eV screening cutoff): 11 s on 16 vCPUs (AMD EPYC).", "Our DFT code, DD-RSH-CAM single point (8 atoms, 75 k-points): 20 s on 16 vCPUs (AMD EPYC).", "Our DFT code, DD-RSH-CAM's screened stand-in single point with band energies (8 atoms, 75 k-points, bands at 1 k-point): 27 s on 16 vCPUs (AMD EPYC).", "Our DFT code, r²SCAN single point (8 atoms, 75 k-points): 9 s on 4 vCPUs (Intel Xeon).", "Our DFT code, HSE06 single point with band energies (8 atoms, 75 k-points, bands at 1 k-point): 74 s on 16 vCPUs (Intel Xeon).", "Our DFT code, r²SCAN single point with band energies (8 atoms, 147 k-points, bands at 4 k-points): 14 s on 4 vCPUs (Intel Xeon).", "Our DFT code, r²SCAN DFPT Γ-point phonons, permittivity and Born charges with their ground state (8 atoms, 5×5×5 k-mesh, 6×6×6 k-mesh for the field's response in a reduced basis): 4.8 min on 16 vCPUs (Intel Xeon).", "pydefect, finite-size charge corrections, 34 runs: 2 to 3 s each on 4 vCPUs (AMD EPYC), summing to 82 s.", "Its runs, timed or not, include those on the perfect crystal, and the semilocal search for the defect's structures."]}}